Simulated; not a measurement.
{"formula": "Th2O(PO4)2", "space_group": "Cmce", "property": "phonon spectrum", "method": {"name": "harmonic phonons by finite displacements in r²SCAN", "program": "The DFT code for the forces and phonopy 4.13 for the interpolation, with our own scripts for the force constants and sums", "known_error": "In our tests of r²SCAN on insulators without moments, the highest optical frequency at Γ, without any longitudinal shift, was typically 1.3% from the measured one (91 crystals) and the entropy at 298 K 1.2% (62), with nine in ten within about 6 and 4%, but one soft polar mode was 30% too low."}, "notes": ["The force constants are from frozen waves at 6 distinct wavevectors, on a superlattice that is at least 11 Å across.", "The LO–TO splitting is from Born charges and ε∞ found by perturbation theory with r²SCAN.", "The sums over the modes are given whether or not the crystal survives to each temperature, and leave out anharmonicity and thermal expansion.", "An instability between the calculated wavevectors could be missed, as could a weak one to a uniform strain.", "The Debye temperature is that of a Debye spectrum with the same mean frequency, and can lie far from the usual one, which rests on the sound waves.", "The dispersion's lines are in the reciprocal axes of the conventional cell, and run from Γ up to the wave that doubles the primitive cell. A point with * is interpolated, which is least sure for the lowest branches, and can make a real mode imaginary. At ζ = 0 the longitudinal modes have their shift for that direction.", "Wavevectors q are in the reciprocal axes of the conventional cell. After ≡ comes the shortest equivalent one.", "The vibrations are calculated without spin–orbit coupling, which can shift them with such heavy atoms.", "The remaining notes are on the crystal's structure and ground state.", "The gap in r²SCAN is typically 20 to 30% too narrow, by our tests."], "values": {"has_imaginary_modes": false, "highest_frequency_cm-1": 1224, "optical_frequencies_at_gamma_cm-1": [34, 46, 64, 72, 93, 95, 97, 113, 116, 128, 129, 131, 134, 139, 142, 149, 153, 156, 156, 157, 163, 177, 179, 182, 189, 198, 200, 203, 206, 223, 232, 234, 253, 254, 254, 263, 278, 354, 368, 373, 386, 419, 420, 424, 426, 530, 534, 546, 547, 552, 555, 563, 564, 585, 586, 609, 623, 659, 699, 918, 920, 949, 952, 970, 981, 989, 995, 1043, 1044, 1046, 1052, 1068, 1074, 1111, 1224], "frequencies_at_zone_boundary_cm-1": {"q = (0, 0, 1/2)": [25, 25, 30, 30, 66, 66, 80, 80, 95, 95, 110, 110, 130, 130, 131, 131, 136, 136, 140, 140, 164, 164, 169, 169, 178, 178, 182, 182, 199, 199, 204, 204, 230, 230, 253, 253, 259, 259, 297, 297, 358, 358, 381, 381, 419, 419, 426, 426, 532, 532, 549, 549, 550, 550, 564, 564, 586, 586, 616, 616, 703, 703, 919, 919, 950, 950, 977, 977, 992, 992, 1043, 1043, 1054, 1054, 1071, 1071, 1224, 1224], "q = (1, 0, 0) ≡ (0, 1, 0)": [36, 49, 59, 60, 67, 82, 89, 94, 104, 107, 114, 114, 123, 136, 140, 144, 144, 151, 152, 152, 158, 166, 171, 173, 184, 189, 189, 190, 196, 205, 206, 210, 215, 218, 230, 244, 247, 250, 255, 263, 350, 360, 364, 375, 423, 427, 430, 442, 528, 540, 548, 549, 555, 560, 567, 575, 602, 621, 624, 629, 635, 644, 919, 922, 954, 958, 981, 983, 991, 994, 1046, 1052, 1056, 1058, 1089, 1125, 1161, 1167], "q = (1, 0, 1/2) ≡ (0, 1, 1/2)": [48, 48, 63, 63, 88, 88, 95, 95, 99, 99, 110, 110, 127, 127, 133, 133, 144, 144, 156, 156, 170, 170, 172, 172, 180, 180, 189, 189, 202, 202, 207, 207, 216, 216, 242, 242, 246, 246, 259, 259, 353, 353, 371, 371, 424, 424, 437, 437, 532, 532, 551, 551, 556, 556, 571, 571, 610, 610, 632, 632, 635, 635, 920, 920, 956, 956, 982, 982, 992, 992, 1046, 1046, 1060, 1060, 1106, 1106, 1166, 1166], "q = (1/2, 1/2, 1/2)": [56, 56, 78, 78, 89, 89, 96, 96, 110, 110, 124, 124, 125, 125, 138, 138, 145, 145, 151, 151, 154, 154, 165, 165, 166, 166, 189, 189, 210, 210, 211, 211, 233, 233, 244, 244, 262, 262, 286, 286, 359, 359, 374, 374, 426, 426, 432, 432, 539, 539, 542, 542, 555, 555, 566, 566, 598, 598, 618, 618, 658, 658, 950, 950, 961, 961, 981, 981, 985, 985, 1046, 1046, 1054, 1054, 1122, 1122, 1143, 1143], "q = (1/2, 1/2, 0)": [63, 63, 69, 69, 93, 93, 97, 97, 106, 106, 118, 118, 128, 128, 135, 135, 144, 144, 149, 149, 157, 157, 164, 164, 171, 171, 193, 193, 206, 206, 218, 218, 227, 227, 243, 243, 261, 261, 287, 287, 359, 359, 374, 374, 426, 426, 432, 432, 537, 537, 544, 544, 554, 554, 567, 567, 598, 598, 619, 619, 658, 658, 947, 947, 967, 967, 977, 977, 986, 986, 1044, 1044, 1059, 1059, 1113, 1113, 1147, 1147]}, "dispersion_cm-1": {"(ζ, 0, 0)": {"ζ = 0": [0, 0, 0, 34, 46, 64, 72, 93, 95, 97, 113, 116, 128, 129, 131, 134, 139, 142, 149, 153, 156, 157, 163, 175, 177, 179, 189, 198, 200, 203, 206, 206, 223, 232, 234, 253, 254, 263, 278, 322, 354, 368, 375, 386, 419, 420, 424, 426, 534, 540, 546, 547, 552, 555, 563, 564, 585, 586, 609, 623, 659, 699, 920, 949, 952, 970, 981, 989, 995, 1040, 1043, 1044, 1046, 1052, 1068, 1074, 1111, 1224], "ζ = 1/2*": [48, 60, 75, 75, 92, 96, 100, 103, 107, 113, 114, 114, 127, 135, 137, 143, 143, 144, 147, 152, 154, 158, 165, 167, 167, 190, 192, 202, 205, 212, 213, 213, 218, 220, 239, 247, 257, 262, 290, 292, 357, 359, 373, 375, 423, 424, 426, 433, 535, 536, 539, 546, 554, 557, 570, 570, 593, 602, 621, 627, 646, 646, 944, 950, 954, 978, 979, 984, 992, 1013, 1046, 1047, 1052, 1053, 1078, 1119, 1134, 1158], "ζ = 1": [36, 49, 59, 60, 67, 82, 89, 94, 104, 107, 114, 114, 123, 136, 140, 144, 144, 151, 152, 152, 158, 166, 171, 173, 184, 189, 189, 190, 196, 205, 206, 210, 215, 218, 230, 244, 247, 250, 255, 263, 350, 360, 364, 375, 423, 427, 430, 442, 528, 540, 548, 549, 555, 560, 567, 575, 602, 621, 624, 629, 635, 644, 919, 922, 954, 958, 981, 983, 991, 994, 1046, 1052, 1056, 1058, 1089, 1125, 1161, 1167]}, "(0, ζ, 0)": {"ζ = 0": [0, 0, 0, 34, 46, 64, 72, 93, 95, 97, 113, 116, 128, 129, 131, 134, 139, 142, 149, 153, 156, 156, 158, 163, 177, 179, 183, 189, 198, 200, 206, 223, 231, 234, 253, 254, 254, 263, 270, 278, 354, 368, 373, 386, 419, 424, 426, 432, 530, 534, 546, 547, 552, 555, 563, 564, 585, 609, 623, 625, 659, 736, 918, 920, 949, 952, 970, 989, 991, 995, 1043, 1044, 1046, 1068, 1073, 1111, 1175, 1224], "ζ = 1/2*": [22, 31, 49, 69, 71, 83, 83, 92, 97, 103, 110, 115, 119, 124, 130, 135, 140, 141, 146, 151, 159, 159, 159, 174, 175, 178, 186, 187, 190, 192, 213, 221, 222, 242, 248, 250, 251, 255, 263, 264, 352, 364, 368, 380, 423, 424, 437, 437, 529, 537, 547, 548, 550, 557, 562, 573, 592, 608, 622, 626, 659, 684, 919, 921, 951, 954, 977, 984, 990, 996, 1045, 1045, 1054, 1063, 1100, 1109, 1171, 1190], "ζ = 1": [36, 49, 59, 60, 67, 82, 89, 94, 104, 107, 114, 114, 123, 136, 140, 144, 144, 151, 152, 152, 158, 166, 171, 173, 184, 189, 189, 190, 196, 205, 206, 210, 215, 218, 230, 244, 247, 250, 255, 263, 350, 360, 364, 375, 423, 427, 430, 442, 528, 540, 548, 549, 555, 560, 567, 575, 602, 621, 624, 629, 635, 644, 919, 922, 954, 958, 981, 983, 991, 994, 1046, 1052, 1056, 1058, 1089, 1125, 1161, 1167]}, "(0, 0, ζ)": {"ζ = 0": [0, 0, 0, 34, 46, 64, 72, 93, 95, 97, 113, 116, 128, 129, 131, 134, 139, 142, 149, 153, 156, 157, 157, 163, 177, 179, 183, 189, 198, 203, 204, 206, 232, 234, 253, 254, 254, 263, 278, 309, 354, 368, 373, 386, 419, 420, 424, 426, 530, 534, 546, 547, 552, 555, 563, 564, 586, 586, 609, 623, 699, 708, 918, 920, 949, 952, 975, 981, 989, 995, 1043, 1044, 1052, 1057, 1068, 1074, 1224, 1224], "ζ = 1/4*": [14, 16, 32, 41, 43, 64, 70, 94, 96, 102, 108, 111, 129, 129, 130, 131, 133, 143, 145, 150, 156, 162, 165, 166, 174, 180, 182, 186, 200, 201, 202, 206, 229, 233, 253, 253, 256, 261, 285, 306, 355, 364, 377, 384, 419, 420, 425, 426, 531, 534, 547, 548, 551, 553, 564, 564, 586, 586, 611, 621, 700, 707, 919, 920, 950, 951, 975, 980, 990, 994, 1043, 1043, 1053, 1056, 1069, 1073, 1224, 1224], "ζ = 1/2": [25, 25, 30, 30, 66, 66, 80, 80, 95, 95, 110, 110, 130, 130, 131, 131, 136, 136, 140, 140, 164, 164, 169, 169, 178, 178, 182, 182, 199, 199, 204, 204, 230, 230, 253, 253, 259, 259, 297, 297, 358, 358, 381, 381, 419, 419, 426, 426, 532, 532, 549, 549, 550, 550, 564, 564, 586, 586, 616, 616, 703, 703, 919, 919, 950, 950, 977, 977, 992, 992, 1043, 1043, 1054, 1054, 1071, 1071, 1224, 1224]}}, "density_of_states": {"bin_width_cm-1": 100, "percent_of_modes": [11, 26, 14, 5, 5, 12, 6, 0, 0, 10, 6, 4, 0]}, "mean_frequency_cm-1": 438, "mean_frequency_by_element_cm-1": {"Th": 131, "P": 651, "O": 459}, "debye_temperature_of_the_mean_frequency_K": 840, "widest_gap_cm-1": 182, "branch_groups": [{"branches": 40, "range_cm-1": [0, 322], "kinetic_energy_percent": {"O": 62, "Th": 30}}, {"branches": 4, "range_cm-1": [350, 386], "kinetic_energy_percent": {"O": 99}}, {"branches": 4, "range_cm-1": [419, 442], "kinetic_energy_percent": {"O": 97}}, {"branches": 8, "range_cm-1": [528, 575], "kinetic_energy_percent": {"O": 69, "P": 30}}, {"branches": 6, "range_cm-1": [585, 736], "kinetic_energy_percent": {"O": 77, "P": 22}}, {"branches": 16, "range_cm-1": [918, 1224], "kinetic_energy_percent": {"O": 70, "P": 30}}], "zero_point_energy_meV_per_atom": 81.5, "vibrational_free_energy_meV_per_atom": {"50 K": 81, "100 K": 79, "200 K": 68, "298 K": 51, "600 K": -36, "1000 K": -204}, "vibrational_entropy_J_per_K_mol_atoms": {"50 K": 1.9, "100 K": 6.2, "200 K": 14.1, "298 K": 20.4, "600 K": 34.2, "1000 K": 45.9}, "isochoric_heat_capacity_J_per_K_mol_atoms": {"50 K": 3.9, "100 K": 8.8, "200 K": 14.1, "298 K": 17.3, "600 K": 22.0, "1000 K": 23.7}, "isochoric_specific_heat_at_298_K_J_per_g_K": 0.336, "mean_on_site_force_constant_N_per_m": {"Th": 329, "P": 1004, "O": 303}, "rms_displacement_along_one_axis_at_298_K_Å": {"Th": 0.07, "P": 0.075, "O": 0.116}, "rms_displacement_along_one_axis_at_0_K_Å": {"Th": 0.028, "P": 0.039, "O": 0.065}, "rms_displacement_by_axis_at_298_K_Å": {"Th": {"a": 0.075, "b": 0.066, "c": 0.07}, "P": {"a": 0.082, "b": 0.072, "c": 0.069}, "O": {"a": 0.124, "b": 0.113, "c": 0.11}}}, "structure": {"cell": {"a": 7.219, "b": 9.266, "c": 12.915}, "sites": [["Th", "8f", 0, 0.2072, 0.0725], ["P", "8f", 0, 0.1104, 0.3595], ["O", "4a", 0, 0, 0], ["O", "8f", 0, 0.0519, 0.6236], ["O", "8f", 0, 0.1462, 0.2448], ["O", "16g", 0.167, 0.1822, 0.416]], "relaxed_in": "r²SCAN", "starting_structure": "a calculated one from the Materials Project"}, "ground_state": {"method": "r²SCAN", "program": "dft", "energy_above_hull_meV_per_atom": 9, "magnetic_order": "none"}, "notes_on_the_results": {"notes": ["The optical frequencies at Γ are without the shift of the longitudinal modes, which takes none above the highest.", "The zone's boundary is listed only where a wave doubles the cell. The softest mode there has 68% of its kinetic energy on Th and 22% on O, and moves the atoms mostly along a. O moves furthest."]}, "run_times": {"this_property": ["r²SCAN single point (26 atoms, 32 k-points): 33 s on 4 vCPUs (AMD EPYC).", "r²SCAN single point, 105 runs: from 11 s (26 atoms, 32 k-points) to 31 s (52 atoms, 16 k-points) on 16 vCPUs, summing to 37 min.", "r²SCAN DFPT permittivity and Born charges with their ground state (26 atoms, 24 k-points, further k-points of its own for the field's response): 20 s on 16 vCPUs (AMD EPYC).", "phonopy, phonon spectrum and thermal properties from given force constants (26 atoms): 8 s on 4 vCPUs (Intel Xeon).", "phonopy, phonon density of states from given force constants (26 atoms): 2 s on 4 vCPUs (Intel Xeon).", "phonopy, phonon dispersion from given force constants (26 atoms): 2 s on 4 vCPUs (Intel Xeon).", "Together these used 10 vCPU-hours."]}}